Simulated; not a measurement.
{"property": "core-level binding energies and their shifts (XPS)", "surface": "bare α-Al₂O₃(0001)", "species": "NbCl5 (niobium pentachloride), after a reaction on the surface. It is split into Cl4Nb (bonded to the surface's Al and O) and Cl (bonded to the surface's Al). Within the adsorbate 1 Nb–Cl bond opened. Within the slab 1 Al–O bond opened.", "series": ["Core levels of the products of the adsorption of the compounds MCl5 on bare α-Al₂O₃(0001), changing the central atom M", "Core levels of the products of the adsorption of NbCl5 on bare oxides, changing the oxide", "Core levels of the products of the adsorption of NbCl5 on α-Al₂O₃(0001), changing how the surface is ended"], "slab": "The slab was cut from the bulk crystal, with 4 Al–O₃–Al layers, of which the lowest is held. Its back is bare and relaxed. Here its cell has 56 Al, 84 O, Nb and 5 Cl in all, on 1.37 nm², which makes 0.73 of the added species per nm².", "definition": "A binding energy is the energy that takes one electron out of that atom's core shell, with the other electrons relaxed and the nuclei held, as in the main line of an X-ray photoelectron spectrum (XPS). It counts from the clean face's vacuum level, with the substrate's own lines held where they are on the clean face, as spectra are aligned in practice. A measured spectrum counts from the sample's Fermi level, and so lies several eV lower, so it's the distances between the lines here, the substrate's included, that compare with one. A shift is this line less the other, so that a positive one is a higher binding energy. Its initial-state part is the change in the depth of the shell's Kohn–Sham level without a hole, and its final-state part is the rest, which is negative where the hole is better screened. Satellites, multiplets and vibrations are left out.", "method": "Plane-wave PAW DFT in VASP 6.6.1, in r²SCAN, HSE06 and PBEsol, all on that one structure, with a cutoff of 450 eV, real-space projectors, Gaussian smearing of 0.05 eV, the Γ point, and the Coulomb kernel cut off across the vacuum. The PAW files are Al_GW, O, Nb_sv and Cl_GW. Each energy is the difference of two self-consistent total energies, with and without the hole (ΔSCF). The hole is spherical and has no spin, and the rest of the core is frozen. The runs have no spin. The electron leaves the slab. Our own classical correction turns the thin slab, with a hole in every cell, into a thick solid with one hole. It treats the hole as a charge in a layered dielectric (after Komsa and Pasquarello, Phys. Rev. Lett. 110, 095505, 2013), whose permittivity is the slab's own answer to a field in r²SCAN. With a hole the bands' fillings are held, with few or no empty bands, so VASP's warnings of too few bands and of their order are expected. The energy is minimised until a step gains under 3 meV, or for at most 16 steps (twice, if those still gain over 30), in PBEsol from the ground state's orbitals, and then in each other functional from the last one's. That aims at the state which grows out of the ground state, though where the hole pulls an empty level down, electrons can drift into it. Charges are Bader's, from critic2, and count the hole's own. They're only a rough guide to a shift, since a hole makes its atom's basin swell, and the border between two atoms of one element moves easily. So a species' gain of Bader electrons overstates what the hole draws from the slab, most of all where its atom is bonded to the surface. A bond here is a distance within about 0.4 Å of the sum of two covalent radii.", "scale": "The calculation gives only differences, so each functional is made to match one measured line of each element, which no shift depends on: Nb 3d5/2 at 202.3 eV from the Fermi level in niobium (as given by the X-Ray Data Booklet), with HSE06 made to match r²SCAN on NbCl5 gas instead; Cl 2p3/2 at 207.39 eV in HCl gas (as given by Beach, 1985); O 1s at 539.9 eV in H2O gas (as given by Ozaki et al., 2016); Al 2p3/2 at 72.7 eV from the Fermi level in aluminium (as given by Preobrajenski et al., 2021), with HSE06 made to match r²SCAN on AlCl3 gas instead. ", "known_errors": "Our lab check was on OH, water and small molecules on oxides, half of them on TiO₂. r²SCAN missed 14 measured shifts between two lines of one element in one sample by 0.30 eV on average, or 11% of their mean size (HSE06 by 0.31 eV and PBEsol by 0.29 eV), and by 1.1 at most, and had the right sign in 14 of the 14 of 0.2 eV or more. It missed 4 distances between lines of unlike elements by 0.34 eV on average, or 0.16% (HSE06 by 0.26 eV and PBEsol by 0.53 eV), and by 0.5 at most. That met our own marks. It had no case like this one, with such a species on this sort of substrate, so these values' errors may be larger. A transition metal's own line in a compound is less sure: r²SCAN missed 6 measured shifts of Ti, Cr, Fe and Co between gases by 0.45 eV on average, or 18% (HSE06 by 0.30 eV). The scale of Nb and Al is set in a metallic crystal, and carries over to other materials less well. On such scales r²SCAN's binding energies of gases were off from measurements by -0.1 to +0.1 eV for Sn, -1.2 to -0.3 eV for Ti, -1.1 to -0.3 eV for Cr, +0.3 to +0.4 eV for Fe and +0.2 to +0.9 eV for Co (at most 0.3%), and no other element was tested. A distance between such a line and another element's has that error too, and shifts between like compounds should be surer. On the molecules by which we chose the PAW files, r²SCAN's shifts differed on average from those of all-electron PySCF, whose whole core relaxes, by 0.12 eV for Nb (5%; 2 molecules; 0.08 eV in the final-state part alone), 0.09 eV for Cl (3%; 7 molecules; 0.03 eV in the final-state part alone), 0.03 eV for O (2%; 8 molecules; 0.05 eV in the final-state part alone) and 0.15 eV for Al (6%; 6 molecules; 0.09 eV in the final-state part alone). In tests on a few insulators and semiconductors, a line moved by 0.03 eV on average and 0.16 at most with the holes twice as far apart, at the same coverage (21 holes, in PBEsol); by 0.03 eV on average and 0.10 at most with a thicker slab (9 holes, in PBEsol); by 0.01 eV on average and 0.08 at most with a finer k-mesh (15 holes, in PBEsol); by 0.03 eV on average and 0.13 at most with a cutoff of 600 eV and exact projectors (9 holes, in r²SCAN). Between our thin slabs of one compound, the distance of the substrate's own lines from each other varies by up to about 0.4 eV (0.7 in SrTiO₃). No shift of a surface species from a free molecule was checked against measurements, and such a one also has the error of the face's vacuum level. The lines are for this coverage, and include the field of the species in the other cells. In three PBEsol tests outside metals, a quarter of the coverage moved a line by 0.14 to 0.37 eV, or 14 to 27% of the species' change to the vacuum level. A line also depends on its structure: bonds 0.02 Å shorter moved one molecule's Hf 4f by 0.22 eV.", "substrate": {"about": "Its own lines are of a hole on one atom near the clean slab's middle, which is only 3 Å under its outermost atoms, moved by their initial-state shifts to the mean of that element's atoms there.", "binding_energy_eV": {"Al 2p3/2": {"r²SCAN": 78.69, "HSE06": 78.57, "PBEsol": 78.47}, "O 1s": {"r²SCAN": 535.34, "HSE06": 535.24, "PBEsol": 535.46}}, "electronic_permittivity_in_the_slab's_middle_in_r²SCAN": 3.2, "change_of_the_vacuum_level_from_the_clean_face's_in_r²SCAN_eV": 0.86}, "lines": [{"line": "Nb 3d5/2", "atom": "Nb1", "which_is": "Nb in Cl4Nb, bonded to 4 Cl, and to 3 O of the surface", "atoms_like_it_with_itself": 1, "bond_lengths_ang": {"Cl": [2.32, 2.33, 2.63, 2.63], "surface O": [1.89, 2.17, 2.23]}, "height_over_the_clean_face's_outermost_heavy_atom_ang": 1.5, "doubt": "Its energy was slow to settle, probably as electrons drifted into a level that the hole pulls down. So every functional's value may include some or all of that transfer, and a measured line may be split, or lie higher. ", "binding_energy_eV": {"r²SCAN": 212.76, "HSE06": 212.94, "PBEsol": 212.19}, "shifts": [{"from": "free NbCl5's Nb bonded to 5 Cl", "eV": {"r²SCAN": -1.95, "HSE06": -1.77, "PBEsol": -1.94}, "initial-state_part_in_r²SCAN_eV": -0.53, "final-state_part_in_r²SCAN_eV": -1.42}], "in_r²SCAN": {"bader_charge_without_and_with_the_hole_e": [2.52, 2.23], "species'_gain_of_bader_electrons_with_the_hole": 0.6, "correction_for_the_hole's_images_already_included_eV": 2.34}}, {"line": "Cl 2p3/2", "atom": "Cl2", "which_is": "Cl in Cl4Nb, bonded to Nb, and to Al of the surface", "atoms_like_it_with_itself": 2, "bond_lengths_ang": {"Nb": [2.63], "surface Al": [2.24]}, "height_over_the_clean_face's_outermost_heavy_atom_ang": 2.4, "binding_energy_eV": {"r²SCAN": 204.49, "HSE06": 204.54, "PBEsol": 204.49}, "shifts": [{"from": "free NbCl5's Cl bonded to Nb (the mean of 5 such atoms, at 205.83 eV in r²SCAN, which lie from 205.43 to 206.10)", "eV": {"r²SCAN": -1.34, "HSE06": -1.34, "PBEsol": -1.34}, "initial-state_part_in_r²SCAN_eV": -0.82, "final-state_part_in_r²SCAN_eV": -0.52}], "in_r²SCAN": {"bader_charge_without_and_with_the_hole_e": [-0.72, 0.0], "species'_gain_of_bader_electrons_with_the_hole": 0.22, "range_of_the_like_atoms'_initial-state_shifts_from_this_one_eV": [0.0, 0.2], "correction_for_the_hole's_images_already_included_eV": 2.44}}, {"line": "Cl 2p3/2", "atom": "Cl3", "which_is": "Cl, bonded to Al of the surface", "atoms_like_it_with_itself": 1, "bond_lengths_ang": {"surface Al": [2.14]}, "height_over_the_clean_face's_outermost_heavy_atom_ang": 2.6, "binding_energy_eV": {"r²SCAN": 202.97, "HSE06": 202.93, "PBEsol": 203.05}, "shifts": [{"from": "free NbCl5's Cl bonded to Nb (the mean of 5 such atoms, at 205.83 eV in r²SCAN, which lie from 205.43 to 206.10)", "eV": {"r²SCAN": -2.86, "HSE06": -2.94, "PBEsol": -2.78}, "initial-state_part_in_r²SCAN_eV": -2.66, "final-state_part_in_r²SCAN_eV": -0.2}], "in_r²SCAN": {"bader_charge_without_and_with_the_hole_e": [-0.81, 0.01], "species'_gain_of_bader_electrons_with_the_hole": 0.16, "correction_for_the_hole's_images_already_included_eV": 2.47}}, {"line": "Cl 2p3/2", "atom": "Cl4", "which_is": "Cl in Cl4Nb, bonded to Nb", "atoms_like_it_with_itself": 2, "bond_lengths_ang": {"Nb": [2.32]}, "height_over_the_clean_face's_outermost_heavy_atom_ang": 3.2, "binding_energy_eV": {"r²SCAN": 203.58, "HSE06": 203.63, "PBEsol": 203.61}, "shifts": [{"from": "free NbCl5's Cl bonded to Nb (the mean of 5 such atoms, at 205.83 eV in r²SCAN, which lie from 205.43 to 206.10)", "eV": {"r²SCAN": -2.25, "HSE06": -2.24, "PBEsol": -2.23}, "initial-state_part_in_r²SCAN_eV": -1.21, "final-state_part_in_r²SCAN_eV": -1.04}], "in_r²SCAN": {"bader_charge_without_and_with_the_hole_e": [-0.47, 0.09], "species'_gain_of_bader_electrons_with_the_hole": 0.29, "range_of_the_like_atoms'_initial-state_shifts_from_this_one_eV": [0.0, 0.15], "correction_for_the_hole's_images_already_included_eV": 2.48}}, {"line": "O 1s", "atom": "O5", "which_is": "surface O bonded to 3 Al, and to Nb of the species", "atoms_like_it_with_itself": 1, "bond_lengths_ang": {"Al": [1.81, 1.89, 1.99], "species Nb": [2.23]}, "height_over_the_clean_face's_outermost_heavy_atom_ang": -0.1, "binding_energy_eV": {"r²SCAN": 536.21, "HSE06": 536.2, "PBEsol": 536.3}, "shifts": [{"from": "the substrate's own line", "eV": {"r²SCAN": 0.88, "HSE06": 0.96, "PBEsol": 0.83}, "initial-state_part_in_r²SCAN_eV": 1.12, "final-state_part_in_r²SCAN_eV": -0.24}], "in_r²SCAN": {"bader_charge_without_and_with_the_hole_e": [-1.57, -0.94], "correction_for_the_hole's_images_already_included_eV": 2.28}}, {"line": "O 1s", "atom": "O6", "which_is": "surface O bonded to 3 Al, and to Nb of the species", "atoms_like_it_with_itself": 1, "bond_lengths_ang": {"Al": [1.82, 1.99, 1.99], "species Nb": [2.17]}, "height_over_the_clean_face's_outermost_heavy_atom_ang": -0.1, "binding_energy_eV": {"r²SCAN": 536.4, "HSE06": 536.4, "PBEsol": 536.47}, "shifts": [{"from": "the substrate's own line", "eV": {"r²SCAN": 1.07, "HSE06": 1.16, "PBEsol": 1.01}, "initial-state_part_in_r²SCAN_eV": 1.47, "final-state_part_in_r²SCAN_eV": -0.4}], "in_r²SCAN": {"bader_charge_without_and_with_the_hole_e": [-1.54, -0.94], "correction_for_the_hole's_images_already_included_eV": 2.28}}, {"line": "Al 2p3/2", "atom": "Al7", "which_is": "surface Al bonded to 3 O, and to Cl of the species", "atoms_like_it_with_itself": 3, "bond_lengths_ang": {"O": [1.7, 1.7, 1.81], "species Cl": [2.24]}, "height_over_the_clean_face's_outermost_heavy_atom_ang": 0.4, "binding_energy_eV": {"r²SCAN": 79.01, "HSE06": 78.97, "PBEsol": 78.84}, "shifts": [{"from": "the substrate's own line", "eV": {"r²SCAN": 0.32, "HSE06": 0.4, "PBEsol": 0.36}, "initial-state_part_in_r²SCAN_eV": 0.13, "final-state_part_in_r²SCAN_eV": 0.19}], "in_r²SCAN": {"bader_charge_without_and_with_the_hole_e": [2.46, 2.88], "range_of_the_like_atoms'_initial-state_shifts_from_this_one_eV": [-0.2, 0.01], "correction_for_the_hole's_images_already_included_eV": 2.28}}, {"line": "O 1s", "atom": "O8", "which_is": "surface O bonded to 2 Al, and to Nb of the species", "atoms_like_it_with_itself": 1, "bond_lengths_ang": {"Al": [1.98, 2.12], "species Nb": [1.89]}, "height_over_the_clean_face's_outermost_heavy_atom_ang": 0.3, "binding_energy_eV": {"r²SCAN": 536.41, "HSE06": 536.39, "PBEsol": 536.45}, "shifts": [{"from": "the substrate's own line", "eV": {"r²SCAN": 1.08, "HSE06": 1.15, "PBEsol": 0.99}, "initial-state_part_in_r²SCAN_eV": 1.98, "final-state_part_in_r²SCAN_eV": -0.9}], "in_r²SCAN": {"bader_charge_without_and_with_the_hole_e": [-1.32, -0.84], "correction_for_the_hole's_images_already_included_eV": 2.34}}, {"line": "Al 2p3/2", "atom": "Al9", "which_is": "surface Al bonded to 5 O", "atoms_like_it_with_itself": 1, "bond_lengths_ang": {"O": [1.77, 1.8, 1.81, 1.99, 1.99]}, "height_over_the_clean_face's_outermost_heavy_atom_ang": -1.6, "binding_energy_eV": {"r²SCAN": 79.34, "HSE06": 79.27, "PBEsol": 79.09}, "shifts": [{"from": "the substrate's own line", "eV": {"r²SCAN": 0.65, "HSE06": 0.7, "PBEsol": 0.62}, "initial-state_part_in_r²SCAN_eV": 0.65, "final-state_part_in_r²SCAN_eV": 0.0}], "in_r²SCAN": {"bader_charge_without_and_with_the_hole_e": [2.5, 2.94], "correction_for_the_hole's_images_already_included_eV": 2.17}}], "agreement_of_the_functionals": {"shifts_whose_sign_they_agree_on": 9, "shifts_whose_sign_they_disagree_on": 0, "their_mean_span": "0.11 eV, or 8% of the shifts' mean size"}, "clean_face's_top_atoms'_binding_energies_in_r²SCAN_eV": ["Al bonded to 3 O, 0.0 Å deep: 79.04", "O bonded to 3 Al, 0.1 Å deep: 535.48", "Al bonded to 6 O, 1.0 Å deep: 78.19", "Al bonded to 6 O, 1.3 Å deep: 78.65"], "structure": {"about": "In Å, with z along the outward normal. The atoms with lines are numbered, and the rest of the species and the slab's nearest atoms follow.", "cell_ang": [[12.576, 0.0, 0.0], [-6.288, 10.891, 0.0], [0.0, 0.0, 20.0]], "atoms": ["Nb1 0.00 0.00 0.00", "Cl2 2.14 1.27 0.86", "Cl3 -1.03 -3.86 1.05", "Cl4 -1.48 -0.61 1.68", "O5 1.46 -0.37 -1.65", "O6 -0.15 1.42 -1.64", "Al7 2.86 0.69 -1.19", "O8 -1.01 -1.03 -1.22", "Al9 0.21 0.14 -3.11", "Cl -1.03 2.25 0.89", "Cl 1.32 -1.68 0.92", "O 4.35 0.05 -1.68", "O 2.54 2.24 -1.83", "O 1.31 1.27 -3.90", "O 0.51 -1.48 -3.83", "O -1.43 0.51 -3.79", "Al -1.71 2.25 -1.21", "Al 1.87 -1.99 -2.53", "Al -0.77 -2.97 -0.88", "Al 1.03 2.71 -2.60", "Al -2.57 -0.44 -2.53", "O 2.99 -0.99 -3.80", "O 0.72 -3.08 -1.74", "O -3.68 -1.53 -1.66", "O -2.89 1.10 -1.68", "O -0.38 3.13 -3.80", "O 3.40 -2.38 -1.67", "O -2.07 -3.57 -1.79", "O 0.62 4.18 -1.68", "O -2.26 -1.84 -3.79", "Al 5.51 1.13 -2.55", "O -1.96 3.84 -1.73", "O 5.11 2.66 -1.69", "O 4.15 1.62 -3.87", "Al 2.86 0.62 -4.72"]}, "run_times": ["the ground state of a slab in VASP, in PBEsol and then r²SCAN and then HSE06, with its answer to a field (146 atoms): 1,422 s on 16 vCPUs (AMD EPYC).", "a core hole of a slab in VASP, in PBEsol and then r²SCAN and then HSE06, 9 runs (146 atoms): 820 to 1,677 s each on 16 vCPUs (AMD EPYC, Intel Xeon)."]}